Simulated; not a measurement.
{"formula": "Ti2Pd2Au3", "space_group": "C2/m", "property": "orbital make-up of the electronic states", "method": {"name": "r²SCAN, with Löwdin's projections of the states", "program": "our DFT code", "known_error": "In our tests on 61 crystals, our DFT code and VASP agreed within 0.05 eV on a centre and 1 point on a share nine times in ten, but another choice of orbitals often changes a share by 10 to 60% of itself, and typically moves a centre by 0.1 eV, or by 0.3 for an early metal's d and 0.7 for a metal's p."}, "notes": ["Our DFT code projects the states on free atoms' orbitals, made orthogonal by Löwdin's method, and our own script averages over energy, so counts and shares are approximate.", "A shell's centre is the mean energy of the middle 80% of its filled states, over all its element's atoms, and its marks are the means around their 10% and 90% points. Its count includes its share of the bonds, so a formally empty shell has one too.", "Energies are from the Fermi level, and states are counted down to −12 eV, or −17 for Ti 3d. A shell may have gaps between its marks, so its centre is a mean and needn't be a level. Weight in a distant band can pull a mark far out, and the centre too.", "Densities of states are of both spins, and are converged to about 5%, except beside narrow peaks and in dips. Those at the Fermi level are averaged over about 0.1 eV, so beside a steep edge they take in its tail.", "The rest of the states lies in shells that aren't named, such as most elements' outer s, or in no orbital, as between the atoms. Most metals' empty p shells aren't projected on, so their neighbours' counts and shares take in part of that weight.", "These states are calculated without spin–orbit coupling, which would split Au 5d."], "values": {"filled_shells": {"Ti 3d": {"electrons_per_atom": 2.8, "centre_eV": -2.37, "lower_mark_eV": -6.1, "upper_mark_eV": -0.3}, "Pd 4d": {"electrons_per_atom": 9.3, "centre_eV": -3.46, "lower_mark_eV": -5.9, "upper_mark_eV": -2.0}, "Au 5d": {"electrons_per_atom": 9.6, "centre_eV": -5.29, "lower_mark_eV": -6.7, "upper_mark_eV": -3.0}}, "states_at_the_fermi_level_per_eV_per_atom": 0.55, "mean_states_per_eV_per_atom_in_ranges_from_the_fermi_level": {"−1.5 to 0 eV": 0.45, "−0.3 to 0 eV": 0.44, "0 to 0.3 eV": 0.86, "0 to 1.5 eV": 1.22}, "shares_at_the_fermi_level_percent": {"Ti 3d": 68, "Pd 4d": 8, "Au 5d": 7, "the rest": 16}, "states_at_the_fermi_level_per_eV_per_atom_of_its_element": {"Ti 3d": 1.31, "Pd 4d": 0.15, "Au 5d": 0.091}}, "structure": {"cell": {"a": 9.007, "b": 3.806, "c": 6.576, "beta": 96.77}, "sites": [["Ti", "4i", 0.4168, 0, 0.2686], ["Pd", "4i", 0.2847, 0, 0.8573], ["Au", "2a", 0, 0, 0], ["Au", "4i", 0.1381, 0, 0.431]], "relaxed_in": "r²SCAN", "starting_structure": "a calculated one from the Alexandria database"}, "ground_state": {"method": "r²SCAN", "program": "our DFT code", "energy_above_hull_meV_per_atom": 17, "magnetic_order": "none"}, "notes_on_the_results": {"notes": ["Within 1.5 eV of the Fermi level the density of states, per eV and atom and averaged over about 0.1 eV, is highest (1.65) at +1.00 eV. Within 1.5 eV of the Fermi level it is lowest (0.37) at −0.70 eV."]}, "run_times": {"this_property": ["Our DFT code, r²SCAN single point with density of states (7 atoms, 600 k-points, 3,610-point k-mesh for the density of states): 34 s on 16 vCPUs (AMD EPYC)."]}}